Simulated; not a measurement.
{"material": "YSi on InGaP₂(110)", "family": "semiconductors under one contact", "design": {"semiconductor": "InGaP2", "face": "(110)", "contact": "YSi"}, "name": "YSi on InGaP₂(110)", "semiconductor": "InGaP2", "semiconductor_face": "(110)", "contact": "YSi", "contact_structure": "CrB type", "contact_space_group": "Cmcm", "spin": "none, so any magnetic order is left out", "terminating_element": null, "segregated_element": null, "method": "Periodic cells of alternating semiconductor and contact, each with two interfaces and its own orientation of the contact, which takes the strain. The learned potential PET-MAD chose each cell's endings and arrangement. Our DFT code then relaxed all but the semiconductor's middle in r²SCAN (PAW, 480 eV). A barrier joins r²SCAN's Fermi level to the bulk's HSE06 band edges through the electrostatic potential in that middle, with spin–orbit coupling in the valence edge. It and the interface energy are means of the cell's two interfaces. The interface energy is against the bulk semiconductor and the strained contact, whose strain energy is the learned potential's, at the chemical potentials given, which are in the middle of any range that is left free, and against the pure element for any added atoms. That with no reservoir has each cell at the potentials that favour it least, of those that the two crystals allow with the difference between the two mixed elements held as given. A relaxation has settled once its forces are under 0.12 eV/Å and the next step promises under 0.03 eV, or once they are under 0.35 eV/Å and two steps have gained under 0.03 eV.", "check_against_measurements": {"summary": "The calculated electron barriers were compared with 84 published values, for cleanly laid metals and a few silicides on 16 semiconductors, and their difference between two semiconductors under one contact was 0.42 eV off (root mean square), or 0.38 eV without two partly finished cases. Diamond, SiC, GaN and ZnO were then set aside, as their barriers had been 0.6 to 1.2 eV off in separate checks of changing the contact, and on the other eleven it was 0.30 eV off, against 0.58 eV for predicting none, with barriers that were 0.16 eV too low on average, and nearly 0.4 eV on ZnS, ZnTe and CdTe. The difference between two contacts on one III–V crystal was worse than predicting none, and so was that between two nitrides or other such compounds on Si or Ge. On Ge, counting a later comparison, six of the seven contacts that were calculated under 0.35 eV measure 0.49 to 0.60. The ordered alloys, InAs, GaSb, AlSb, AlP, BP, BAs, BeTe, CdSe, the polar faces of CdS, compound contacts on any of these but Si and Ge, hole barriers, interface energies and the effect of changing the face are unchecked.", "properties": {"electron barrier": {"bar": "missed, with an error in a change of 0.42 eV, against a bar of 0.40 and 1.50 for predicting no change, once two partly finished cases are counted", "least_change_taken_as_resolved": "0.45 eV"}}, "failed": {"a barrier's change between two contacts on one III–V crystal": "an error in a change of 0.22 eV, against a bar of 0.40 and 0.17 for predicting no change", "a barrier's change between two nitrides or other such compounds on Si or Ge": "an error in a change of 0.36 eV, against a bar of 0.40 and 0.26 for predicting no change"}}, "notes": ["every interface is clean and at 0 K; the search lets the outer 3 to 4 Å of each crystal mix, which for a reactive metal can take up most or all of the contact, as that may be only 11 Å thick", "the search is short and can miss the lowest arrangement, and the barriers have no image lowering or band bending", "the k-mesh is shifted to leave out the zone's centre, so states at a band's very edge aren't sampled; a negative barrier means that the Fermi level lies in the band, and its size is rough", "VASP supplied the band edges' small steps from the k-mesh to the true extrema, and the spin–orbit shift", "the two mixed elements' chemical potentials differ as the energies of formation of InP and GaP do, or as nearly as the contact allows", "InGaP₂ is an ordered crystal, which stands for the alloy with equal parts"], "caution": "Some of these results are doubtful; see the notes after them.", "electron_barrier_eV": 0.53, "hole_barrier_eV": 1.2, "hse06_band_gap_eV": 1.73, "interface_energy_J_per_m2": -0.33, "interface_energy_with_no_reservoir_J_per_m2": 0.52, "values_are": "means over the cells", "cells_without_a_result": 0, "barrier_standard_error_eV": 0.11, "barrier_standard_error_is": "from these cells' scatter", "chemical_potentials_against_the_elements_eV": {"In": -0.35, "Ga": -0.64, "P": -0.35, "Y": -0.92, "Si": -0.92}, "cells": [{"contact_face": "(010)", "contact_strains_percent": [-0.8, -6.7], "area_angstrom2": 91.5, "formula": "Ga24In25P53Si24Y34", "electron_barrier_eV": 0.55, "hole_barrier_eV": 1.18, "interface_energy_J_per_m2": -0.6, "rough_electron_barriers_at_the_semiconductors_upper_and_lower_faces_from_the_field_in_its_middle_eV": [0.38, 0.72], "depth_of_the_deepest_atom_whose_bonding_differs_from_the_bulks_angstrom": 6.0, "k_mesh": [4, 2, 1], "largest_force_eV_per_angstrom": 0.081, "relaxation_settled": true, "thickest_mixed_layer_angstrom": 2.0, "contact_atoms": 58, "contact_atoms_over_3.6_angstrom_from_the_semiconductors": 33, "structure_from_the_learned_potential": {"lattice_angstrom": [[8.004, 0.0, 0.0], [0.0, 11.427, 0.0], [1.986, 5.23, 39.562]], "species": ["Si", "Si", "Si", "Si", "Si", "Si", "Y", "Y", "Y", "Y", "Y", "Y", "P", "P", "In", "Y", "Y", "P", "P", "In", "In", "Y", "Y", "P", "P", "P", "P", "Ga", "Ga", "Ga", "Ga", "In", "In", "In", "In", "P", "P", "P", "P", "Ga", "P", "Ga", "P", "Ga", "P", "Ga", "P", "P", "In", "P", "In", "P", "In", "P", "In", "Ga", "P", "Ga", "P", "Ga", "P", "Ga", "P", "P", "In", "P", "In", "P", "In", "P", "In", "Ga", "P", "Ga", "P", "Ga", "P", "Ga", "P", "P", "In", "P", "In", "P", "In", "P", "In", "Ga", "P", "Ga", "P", "Ga", "P", "Ga", "P", "P", "P", "P", "In", "In", "In", "In", "P", "Ga", "Ga", "Ga", "P", "P", "P", "P", "Ga", "In", "Y", "Y", "P", "In", "P", "Y", "P", "Y", "P", "Y", "Y", "P", "Y", "Y", "Y", "Y", "Y", "Y", "Si", "Si", "Si", "Si", "Si", "Si", "Si", "Si", "Si", "Si", "Si", "Si", "Y", "Y", "Y", "Y", "Y", "Y", "Y", "Y", "Y", "Y", "Y", "Y", "Si", "Si", "Si", "Si", "Si", "Si"], "cartesian_positions_angstrom": [[6.013, 8.198, -16.264], [2.01, 8.198, -16.23], [6.011, 4.435, -16.196], [2.009, 4.446, -16.183], [6.01, 0.645, -15.814], [2.008, 0.612, -15.805], [4.005, 6.305, -15.294], [0.014, 6.305, -15.293], [0.032, 2.629, -15.194], [3.986, 2.628, -15.194], [8.001, 10.04, -15.008], [4.022, 10.039, -15.006], [6.012, 8.024, -14.03], [2.009, 7.868, -13.969], [6.007, 4.503, -13.451], [6.008, 0.942, -12.667], [2.007, 0.781, -12.628], [4.069, 10.503, -12.141], [7.944, 10.503, -12.142], [0.451, 3.659, -12.117], [3.563, 3.656, -12.112], [7.997, 7.822, -11.963], [4.023, 7.822, -11.963], [6.012, 6.884, -10.157], [2.01, 7.001, -10.12], [6.008, 1.521, -10.041], [2.007, 1.443, -10.014], [0.078, 5.386, -10.061], [3.942, 5.386, -10.06], [7.98, 11.546, -9.935], [4.034, 11.546, -9.934], [6.005, 8.474, -8.106], [2.003, 8.536, -8.063], [2.006, 2.877, -7.959], [6.008, 2.895, -7.958], [4.021, 10.081, -8.029], [7.99, 10.082, -8.029], [0.014, 4.407, -7.942], [4.0, 4.408, -7.942], [8.004, 0.0, -6.003], [6.003, 7.021, -6.003], [8.004, 5.714, -6.003], [6.003, 1.308, -6.003], [4.002, 0.0, -6.003], [2.001, 7.021, -6.003], [4.002, 5.714, -6.003], [2.001, 1.308, -6.003], [8.004, 10.119, -4.002], [6.003, 8.57, -4.002], [8.004, 4.406, -4.002], [6.003, 2.857, -4.002], [4.002, 10.119, -4.002], [2.001, 8.57, -4.002], [4.002, 4.406, -4.002], [2.001, 2.857, -4.002], [8.004, 0.0, -2.001], [6.003, 7.021, -2.001], [8.004, 5.714, -2.001], [6.003, 1.308, -2.001], [4.002, 0.0, -2.001], [2.001, 7.021, -2.001], [4.002, 5.714, -2.001], [2.001, 1.308, -2.001], [8.004, 10.119, 0.0], [6.003, 8.57, 0.0], [8.004, 4.406, 0.0], [6.003, 2.857, 0.0], [4.002, 10.119, 0.0], [2.001, 8.57, 0.0], [4.002, 4.406, 0.0], [2.001, 2.857, 0.0], [8.004, 0.0, 2.001], [6.003, 7.021, 2.001], [8.004, 5.714, 2.001], [6.003, 1.308, 2.001], [4.002, 0.0, 2.001], [2.001, 7.021, 2.001], [4.002, 5.714, 2.001], [2.001, 1.308, 2.001], [8.004, 10.119, 4.002], [6.003, 8.57, 4.002], [8.004, 4.406, 4.002], [6.003, 2.857, 4.002], [4.002, 10.119, 4.002], [2.001, 8.57, 4.002], [4.002, 4.406, 4.002], [2.001, 2.857, 4.002], [8.004, 0.0, 6.003], [6.003, 7.021, 6.003], [8.004, 5.714, 6.003], [6.003, 1.308, 6.003], [4.002, 0.0, 6.003], [2.001, 7.021, 6.003], [4.002, 5.714, 6.003], [2.001, 1.308, 6.003], [3.999, 10.047, 7.794], [8.001, 10.028, 7.958], [3.997, 4.36, 8.021], [2.01, 8.503, 8.036], [5.988, 8.504, 8.036], [1.954, 2.797, 8.122], [6.035, 2.791, 8.126], [7.997, 4.104, 9.35], [3.993, 11.293, 9.737], [-0.009, 11.508, 9.724], [3.993, 5.484, 10.134], [5.947, 1.115, 10.191], [2.039, 1.117, 10.189], [2.204, 7.169, 10.237], [5.775, 7.177, 10.238], [7.989, 6.257, 10.532], [3.985, 9.03, 10.959], [6.247, 3.524, 11.754], [1.736, 3.526, 11.752], [7.992, 5.558, 12.847], [3.99, 5.222, 12.948], [-0.007, 9.635, 12.915], [5.956, 11.557, 13.045], [3.992, 2.326, 13.059], [2.031, 11.558, 13.045], [-0.01, 1.967, 13.142], [1.881, 7.644, 13.257], [6.108, 7.647, 13.256], [3.992, 9.522, 13.37], [-0.004, 5.742, 15.764], [3.998, 2.13, 15.812], [-0.004, 9.666, 15.768], [-0.004, 2.102, 15.846], [3.999, 5.818, 15.936], [3.999, 9.634, 15.957], [6.037, 7.708, 16.552], [1.957, 7.708, 16.552], [1.996, 0.172, 16.564], [5.997, 0.172, 16.564], [6.004, 3.949, 16.776], [1.989, 3.949, 16.776], [5.996, 2.034, 18.198], [1.998, 2.034, 18.198], [6.019, 5.86, 18.212], [1.976, 5.86, 18.211], [6.022, 9.645, 18.118], [1.972, 9.646, 18.118], [3.997, 3.959, 19.025], [-0.005, 3.946, 19.035], [3.997, 7.747, 18.938], [-0.005, 7.748, 18.949], [3.997, 11.55, 18.912], [-0.005, 11.558, 18.912], [5.99, 2.072, 21.229], [2.001, 2.072, 21.229], [5.992, 5.856, 21.303], [2.001, 5.856, 21.303], [6.0, 9.609, 21.165], [1.992, 9.609, 21.166], [3.996, 4.012, 22.105], [-0.007, 4.019, 22.099], [3.995, 7.727, 22.026], [-0.007, 7.702, 22.026], [3.995, 11.531, 21.877], [-0.008, 11.537, 21.871]]}, "structure_relaxed_in_r2scan": {"lattice_angstrom": [[8.004, 0.0, 0.0], [0.0, 11.427, 0.0], [1.992, 5.216, 39.554]], "species": ["Si", "Si", "Si", "Si", "Si", "Si", "Y", "Y", "Y", "Y", "Y", "Y", "P", "P", "In", "Y", "Y", "P", "P", "In", "In", "Y", "Y", "P", "P", "P", "P", "Ga", "Ga", "Ga", "Ga", "In", "In", "In", "In", "P", "P", "P", "P", "Ga", "P", "Ga", "P", "Ga", "P", "Ga", "P", "P", "In", "P", "In", "P", "In", "P", "In", "Ga", "P", "Ga", "P", "Ga", "P", "Ga", "P", "P", "In", "P", "In", "P", "In", "P", "In", "Ga", "P", "Ga", "P", "Ga", "P", "Ga", "P", "P", "In", "P", "In", "P", "In", "P", "In", "Ga", "P", "Ga", "P", "Ga", "P", "Ga", "P", "P", "P", "P", "In", "In", "In", "In", "P", "Ga", "Ga", "Ga", "P", "P", "P", "P", "Ga", "In", "Y", "Y", "P", "In", "P", "Y", "P", "Y", "P", "Y", "Y", "P", "Y", "Y", "Y", "Y", "Y", "Y", "Si", "Si", "Si", "Si", "Si", "Si", "Si", "Si", "Si", "Si", "Si", "Si", "Y", "Y", "Y", "Y", "Y", "Y", "Y", "Y", "Y", "Y", "Y", "Y", "Si", "Si", "Si", "Si", "Si", "Si"], "cartesian_positions_angstrom": [[6.005, 8.228, -16.24], [2.003, 8.228, -16.229], [6.006, 4.438, -16.2], [2.003, 4.452, -16.163], [6.005, 0.643, -15.837], [2.003, 0.644, -15.797], [3.99, 6.327, -15.323], [0.017, 6.327, -15.323], [0.007, 2.664, -15.199], [3.999, 2.664, -15.199], [7.995, 10.024, -15.021], [4.016, 10.024, -15.021], [6.005, 8.006, -14.012], [2.003, 7.885, -13.982], [6.006, 4.646, -13.432], [6.005, 0.95, -12.639], [2.002, 0.795, -12.638], [4.071, 10.522, -12.142], [7.938, 10.522, -12.141], [0.424, 3.688, -12.175], [3.582, 3.69, -12.176], [7.991, 7.83, -11.973], [4.018, 7.831, -11.973], [6.004, 6.856, -10.178], [2.002, 6.98, -10.139], [6.004, 1.473, -9.999], [2.001, 1.427, -10.004], [0.07, 5.356, -10.07], [3.935, 5.355, -10.07], [7.985, 11.533, -9.922], [4.021, 11.533, -9.922], [6.003, 8.468, -8.128], [2.001, 8.528, -8.085], [2.002, 2.873, -7.966], [6.005, 2.895, -7.958], [4.019, 10.08, -8.027], [7.987, 10.079, -8.026], [0.009, 4.4, -7.929], [3.995, 4.399, -7.928], [8.004, 0.0, -6.003], [6.003, 7.021, -6.003], [8.004, 5.714, -6.003], [6.003, 1.308, -6.003], [4.002, 0.0, -6.003], [2.001, 7.021, -6.003], [4.002, 5.714, -6.003], [2.001, 1.308, -6.003], [8.004, 10.119, -4.002], [6.003, 8.57, -4.002], [8.004, 4.406, -4.002], [6.003, 2.857, -4.002], [4.002, 10.119, -4.002], [2.001, 8.57, -4.002], [4.002, 4.406, -4.002], [2.001, 2.857, -4.002], [8.004, 0.0, -2.001], [6.003, 7.021, -2.001], [8.004, 5.714, -2.001], [6.003, 1.308, -2.001], [4.002, 0.0, -2.001], [2.001, 7.021, -2.001], [4.002, 5.714, -2.001], [2.001, 1.308, -2.001], [8.004, 10.119, 0.0], [6.003, 8.57, 0.0], [8.004, 4.406, 0.0], [6.003, 2.857, 0.0], [4.002, 10.119, 0.0], [2.001, 8.57, 0.0], [4.002, 4.406, 0.0], [2.001, 2.857, 0.0], [8.004, 0.0, 2.001], [6.003, 7.021, 2.001], [8.004, 5.714, 2.001], [6.003, 1.308, 2.001], [4.002, 0.0, 2.001], [2.001, 7.021, 2.001], [4.002, 5.714, 2.001], [2.001, 1.308, 2.001], [8.004, 10.119, 4.002], [6.003, 8.57, 4.002], [8.004, 4.406, 4.002], [6.003, 2.857, 4.002], [4.002, 10.119, 4.002], [2.001, 8.57, 4.002], [4.002, 4.406, 4.002], [2.001, 2.857, 4.002], [8.004, 0.0, 6.003], [6.003, 7.021, 6.003], [8.004, 5.714, 6.003], [6.003, 1.308, 6.003], [4.002, 0.0, 6.003], [2.001, 7.021, 6.003], [4.002, 5.714, 6.003], [2.001, 1.308, 6.003], [3.998, 10.061, 7.815], [8.0, 10.035, 7.948], [3.997, 4.369, 8.036], [2.008, 8.516, 8.018], [5.988, 8.516, 8.018], [1.946, 2.801, 8.14], [6.045, 2.797, 8.143], [7.997, 4.034, 9.39], [3.995, 11.298, 9.78], [-0.006, 11.487, 9.765], [3.994, 5.565, 10.142], [5.956, 1.112, 10.205], [2.035, 1.114, 10.203], [2.166, 7.22, 10.219], [5.821, 7.221, 10.219], [7.995, 6.219, 10.525], [3.992, 9.029, 10.97], [6.263, 3.51, 11.78], [1.724, 3.511, 11.781], [7.994, 5.57, 12.829], [3.992, 5.173, 12.953], [-0.008, 9.594, 12.922], [5.974, 11.539, 13.019], [3.994, 2.297, 13.047], [2.014, 11.54, 13.015], [-0.008, 1.932, 13.174], [1.876, 7.627, 13.227], [6.112, 7.628, 13.227], [3.994, 9.474, 13.391], [-0.007, 5.728, 15.765], [3.995, 2.124, 15.822], [-0.007, 9.652, 15.801], [-0.007, 2.092, 15.873], [3.996, 5.806, 15.93], [3.995, 9.634, 15.988], [6.036, 7.7, 16.578], [1.955, 7.7, 16.578], [1.995, 0.164, 16.572], [5.996, 0.164, 16.57], [5.995, 3.944, 16.764], [1.995, 3.944, 16.764], [5.993, 2.033, 18.201], [1.997, 2.034, 18.202], [6.011, 5.84, 18.227], [1.978, 5.84, 18.227], [6.022, 9.645, 18.162], [1.969, 9.645, 18.162], [3.995, 3.942, 19.024], [-0.007, 3.93, 19.019], [3.995, 7.739, 18.93], [-0.007, 7.74, 18.932], [3.995, 11.552, 18.885], [-0.007, 11.566, 18.888], [5.993, 2.063, 21.256], [1.997, 2.063, 21.257], [5.991, 5.846, 21.33], [1.999, 5.846, 21.329], [5.994, 9.616, 21.163], [1.995, 9.616, 21.163], [3.995, 4.007, 22.083], [-0.007, 4.014, 22.07], [3.995, 7.727, 22.012], [-0.007, 7.71, 21.981], [3.995, 11.515, 21.853], [-0.007, 11.529, 21.851]]}}, {"contact_face": "(110)", "contact_strains_percent": [4.2, 0.3], "area_angstrom2": 45.7, "formula": "Ga13In12P26Si12Y16", "electron_barrier_eV": 0.33, "hole_barrier_eV": 1.41, "interface_energy_J_per_m2": -0.25, "rough_electron_barriers_at_the_semiconductors_upper_and_lower_faces_from_the_field_in_its_middle_eV": [0.4, 0.25], "k_mesh": [4, 4, 1], "largest_force_eV_per_angstrom": 0.038, "relaxation_settled": true, "thickest_mixed_layer_angstrom": 0.0, "contact_atoms": 28, "contact_atoms_over_3.6_angstrom_from_the_semiconductors": 20, "structure_from_the_learned_potential": {"lattice_angstrom": [[4.002, 5.714, 0.0], [-4.002, 5.714, 0.0], [0.002, 0.32, 39.019]], "species": ["Si", "Si", "Si", "Si", "Y", "Y", "Y", "Y", "P", "P", "In", "P", "P", "Ga", "Ga", "In", "In", "P", "P", "Ga", "P", "Ga", "P", "P", "In", "P", "In", "Ga", "P", "Ga", "P", "P", "In", "P", "In", "Ga", "P", "Ga", "P", "P", "In", "P", "In", "Ga", "P", "Ga", "P", "P", "P", "In", "In", "Ga", "Ga", "P", "P", "P", "P", "In", "Ga", "Y", "Y", "Y", "Y", "Si", "Si", "Si", "Si", "Y", "Y", "Y", "Y", "Si", "Si", "Si", "Si", "Y", "Y", "Y", "Y"], "cartesian_positions_angstrom": [[-0.006, 2.899, -15.608], [-0.012, 8.609, -15.607], [1.996, 7.178, -14.926], [-2.009, 7.176, -14.919], [1.995, 4.398, -14.04], [-2.012, 4.377, -14.037], [-0.033, 1.564, -12.68], [0.017, 7.274, -12.679], [-0.09, 4.465, -12.094], [0.076, 10.176, -12.08], [1.992, 3.615, -10.923], [2.012, 7.115, -10.288], [-1.983, 6.895, -10.16], [-0.093, 11.344, -9.931], [0.131, 5.617, -9.931], [2.007, 8.499, -8.115], [-1.993, 8.533, -8.008], [0.026, 10.092, -7.952], [-0.012, 4.375, -7.948], [4.002, 5.714, -6.003], [-2.001, 7.021, -6.003], [0.0, 5.714, -6.003], [2.001, 7.021, -6.003], [0.0, 10.119, -4.002], [2.001, 2.857, -4.002], [0.0, 4.406, -4.002], [-2.001, 2.857, -4.002], [4.002, 5.714, -2.001], [-2.001, 7.021, -2.001], [0.0, 5.714, -2.001], [2.001, 7.021, -2.001], [0.0, 10.119, 0.0], [2.001, 2.857, 0.0], [0.0, 4.406, 0.0], [-2.001, 2.857, 0.0], [4.002, 5.714, 2.001], [-2.001, 7.021, 2.001], [0.0, 5.714, 2.001], [2.001, 7.021, 2.001], [0.0, 10.119, 4.002], [2.001, 2.857, 4.002], [0.0, 4.406, 4.002], [-2.001, 2.857, 4.002], [4.002, 5.714, 6.003], [-2.001, 7.021, 6.003], [0.0, 5.714, 6.003], [2.001, 7.021, 6.003], [-0.0, 10.108, 7.986], [-0.005, 4.395, 7.986], [1.998, 8.575, 7.983], [-2.004, 8.551, 8.04], [-0.003, 11.408, 9.949], [-0.012, 5.695, 9.95], [1.994, 6.986, 9.984], [-2.009, 7.041, 10.161], [-0.086, 10.022, 11.891], [0.068, 4.309, 11.891], [1.999, 8.4, 12.083], [-2.006, 8.454, 12.146], [-2.012, 5.74, 13.382], [1.991, 5.686, 13.477], [-0.039, 8.649, 14.54], [0.025, 2.935, 14.541], [-0.03, 5.861, 15.616], [0.014, 11.574, 15.616], [-2.008, 4.369, 16.146], [1.995, 4.364, 16.183], [1.993, 7.28, 17.3], [-2.009, 7.283, 17.317], [-0.012, 4.494, 18.394], [-0.002, 10.208, 18.395], [-0.013, 1.684, 19.518], [-0.002, 7.398, 19.518], [-2.006, 5.928, 20.092], [1.996, 5.928, 20.09], [-2.008, 3.118, 21.216], [1.994, 3.116, 21.214], [-0.008, 6.06, 22.309], [-0.004, 0.346, 22.308]]}, "structure_relaxed_in_r2scan": {"lattice_angstrom": [[4.002, 5.714, 0.0], [-4.002, 5.714, 0.0], [-0.008, 0.375, 38.991]], "species": ["Si", "Si", "Si", "Si", "Y", "Y", "Y", "Y", "P", "P", "In", "P", "P", "Ga", "Ga", "In", "In", "P", "P", "Ga", "P", "Ga", "P", "P", "In", "P", "In", "Ga", "P", "Ga", "P", "P", "In", "P", "In", "Ga", "P", "Ga", "P", "P", "In", "P", "In", "Ga", "P", "Ga", "P", "P", "P", "In", "In", "Ga", "Ga", "P", "P", "P", "P", "In", "Ga", "Y", "Y", "Y", "Y", "Si", "Si", "Si", "Si", "Y", "Y", "Y", "Y", "Si", "Si", "Si", "Si", "Y", "Y", "Y", "Y"], "cartesian_positions_angstrom": [[0.012, 2.9, -15.574], [-0.005, 8.614, -15.574], [2.005, 7.194, -14.93], [-1.998, 7.155, -14.909], [2.005, 4.407, -14.056], [-1.998, 4.376, -14.011], [-0.063, 1.571, -12.682], [0.069, 7.284, -12.681], [-0.123, 4.532, -11.99], [0.13, 10.246, -11.989], [2.004, 3.378, -11.283], [2.005, 7.074, -10.266], [-1.997, 6.965, -9.991], [-0.083, 11.371, -9.917], [0.091, 5.656, -9.916], [2.003, 8.487, -8.139], [-1.999, 8.574, -7.975], [0.023, 10.091, -7.956], [-0.02, 4.377, -7.956], [4.002, 5.714, -6.003], [-2.001, 7.021, -6.003], [0.0, 5.714, -6.003], [2.001, 7.021, -6.003], [0.0, 10.119, -4.002], [2.001, 2.857, -4.002], [0.0, 4.406, -4.002], [-2.001, 2.857, -4.002], [4.002, 5.714, -2.001], [-2.001, 7.021, -2.001], [0.0, 5.714, -2.001], [2.001, 7.021, -2.001], [0.0, 10.119, 0.0], [2.001, 2.857, 0.0], [0.0, 4.406, 0.0], [-2.001, 2.857, 0.0], [4.002, 5.714, 2.001], [-2.001, 7.021, 2.001], [0.0, 5.714, 2.001], [2.001, 7.021, 2.001], [0.0, 10.119, 4.002], [2.001, 2.857, 4.002], [0.0, 4.406, 4.002], [-2.001, 2.857, 4.002], [4.002, 5.714, 6.003], [-2.001, 7.021, 6.003], [0.0, 5.714, 6.003], [2.001, 7.021, 6.003], [-0.0, 10.106, 7.976], [-0.003, 4.393, 7.976], [2.0, 8.569, 7.997], [-2.002, 8.544, 8.055], [0.002, 11.406, 9.968], [-0.008, 5.693, 9.968], [1.998, 6.984, 9.968], [-2.004, 7.042, 10.139], [-0.076, 10.041, 11.913], [0.068, 4.328, 11.913], [1.997, 8.377, 12.085], [-2.005, 8.434, 12.135], [-2.005, 5.745, 13.399], [1.997, 5.689, 13.488], [-0.025, 8.669, 14.553], [0.017, 2.956, 14.553], [-0.021, 5.844, 15.606], [0.012, 11.557, 15.606], [-2.005, 4.376, 16.158], [1.998, 4.374, 16.187], [1.996, 7.281, 17.304], [-2.006, 7.282, 17.311], [-0.008, 4.539, 18.403], [-0.0, 10.252, 18.403], [-0.006, 1.721, 19.511], [-0.004, 7.435, 19.511], [-2.005, 5.948, 20.092], [1.997, 5.951, 20.093], [-2.006, 3.143, 21.2], [1.996, 3.136, 21.201], [-0.0, 6.128, 22.295], [-0.009, 0.414, 22.295]]}}, {"contact_face": "(110)", "contact_strains_percent": [5.1, -0.6], "area_angstrom2": 68.6, "formula": "Ga17In16P37Si18Y25", "electron_barrier_eV": 0.72, "hole_barrier_eV": 1.02, "interface_energy_J_per_m2": -0.12, "depth_of_the_deepest_atom_whose_bonding_differs_from_the_bulks_angstrom": 4.1, "k_mesh": [4, 4, 1], "largest_force_eV_per_angstrom": 0.066, "relaxation_settled": true, "thickest_mixed_layer_angstrom": 2.0, "contact_atoms": 43, "contact_atoms_over_3.6_angstrom_from_the_semiconductors": 29, "structure_from_the_learned_potential": {"lattice_angstrom": [[4.002, 5.714, 0.0], [-8.004, 5.714, 0.0], [-0.564, -2.473, 37.682]], "species": ["Si", "Si", "Si", "Si", "Si", "Si", "Y", "Y", "Y", "Y", "Y", "P", "P", "P", "Y", "P", "In", "P", "Y", "Ga", "Ga", "In", "P", "P", "P", "In", "In", "Ga", "P", "Ga", "P", "Ga", "P", "P", "In", "P", "In", "P", "In", "Ga", "P", "Ga", "P", "Ga", "P", "P", "In", "P", "In", "P", "In", "Ga", "P", "Ga", "P", "Ga", "P", "P", "In", "P", "In", "P", "In", "Ga", "P", "Ga", "P", "Ga", "P", "P", "P", "P", "In", "In", "In", "Ga", "Ga", "P", "P", "Ga", "P", "P", "P", "Y", "Y", "Y", "Y", "Y", "Y", "Si", "Si", "Si", "Si", "Si", "Si", "Y", "Y", "Y", "Y", "Y", "Y", "Si", "Si", "Si", "Si", "Si", "Si", "Y", "Y", "Y", "Y", "Y", "Y"], "cartesian_positions_angstrom": [[-3.648, 2.729, -15.734], [1.635, 4.75, -15.685], [-5.048, 6.64, -15.633], [-0.322, 6.119, -15.073], [-5.774, 4.333, -15.004], [0.955, 2.337, -14.944], [-2.882, 5.027, -14.042], [-4.416, 9.131, -14.003], [-1.712, 1.384, -13.877], [-0.983, 8.078, -12.996], [-6.316, 6.186, -12.644], [-3.572, 7.014, -12.465], [-2.512, 3.172, -11.895], [2.882, 5.249, -11.863], [-0.003, 4.397, -11.087], [-1.981, 6.495, -11.0], [-4.704, 4.238, -10.592], [-6.655, 7.78, -10.376], [-3.98, 8.825, -10.457], [-0.605, 0.762, -9.816], [-3.602, 6.34, -9.124], [-1.751, 2.616, -8.185], [-0.054, 4.574, -8.141], [-4.035, 10.31, -8.08], [-3.779, 4.228, -7.926], [1.888, 2.977, -7.93], [-2.028, 8.554, -8.01], [-4.002, 5.714, -6.003], [-2.001, 7.021, -6.003], [4.002, 5.714, -6.003], [-6.003, 7.021, -6.003], [0.0, 5.714, -6.003], [2.001, 7.021, -6.003], [-4.002, 4.406, -4.002], [-2.001, 8.57, -4.002], [-4.002, 10.119, -4.002], [2.001, 2.857, -4.002], [0.0, 4.406, -4.002], [-2.001, 2.857, -4.002], [-4.002, 5.714, -2.001], [-2.001, 7.021, -2.001], [4.002, 5.714, -2.001], [-6.003, 7.021, -2.001], [0.0, 5.714, -2.001], [2.001, 7.021, -2.001], [-4.002, 4.406, 0.0], [-2.001, 8.57, 0.0], [-4.002, 10.119, 0.0], [2.001, 2.857, 0.0], [0.0, 4.406, 0.0], [-2.001, 2.857, 0.0], [-4.002, 5.714, 2.001], [-2.001, 7.021, 2.001], [4.002, 5.714, 2.001], [-6.003, 7.021, 2.001], [0.0, 5.714, 2.001], [2.001, 7.021, 2.001], [-4.002, 4.406, 4.002], [-2.001, 8.57, 4.002], [-4.002, 10.119, 4.002], [2.001, 2.857, 4.002], [0.0, 4.406, 4.002], [-2.001, 2.857, 4.002], [-4.002, 5.714, 6.003], [-2.001, 7.021, 6.003], [4.002, 5.714, 6.003], [-6.003, 7.021, 6.003], [0.0, 5.714, 6.003], [2.001, 7.021, 6.003], [-3.877, 10.056, 7.835], [-0.013, 4.37, 7.904], [-4.028, 4.407, 8.095], [-5.939, 8.601, 8.033], [-2.031, 2.836, 8.028], [-1.901, 8.41, 8.162], [-7.742, 5.876, 9.591], [0.113, 5.683, 9.842], [2.19, 6.898, 10.031], [-5.92, 7.263, 10.228], [-4.878, 4.946, 10.348], [-1.196, 7.479, 10.656], [-3.18, 9.847, 11.046], [-0.078, 4.007, 11.482], [-2.637, 3.116, 11.919], [-3.757, 7.136, 11.932], [2.474, 4.926, 12.032], [0.815, 2.003, 13.005], [-1.744, 9.772, 13.238], [-0.595, 6.039, 13.188], [2.169, 6.927, 14.167], [-3.116, 5.096, 14.211], [-4.559, 8.822, 14.232], [-5.199, 6.458, 14.766], [0.196, 8.347, 14.816], [1.445, 4.49, 14.859], [-1.147, 3.586, 15.921], [-2.485, 7.435, 15.917], [-3.823, 11.199, 15.896], [-5.744, 8.359, 17.017], [0.924, 6.476, 17.006], [-4.417, 4.596, 17.0], [-0.372, 1.7, 18.101], [-1.714, 5.545, 18.13], [-3.034, 9.361, 18.132], [2.932, 5.035, 18.695], [-2.424, 3.153, 18.706], [-3.742, 6.957, 18.719], [0.3, 4.079, 19.763], [-1.032, 7.93, 19.838], [-6.372, 6.017, 19.844], [-4.31, 8.932, 20.934], [2.387, 6.96, 20.875], [-2.963, 5.102, 20.935]]}, "structure_relaxed_in_r2scan": {"lattice_angstrom": [[4.002, 5.714, 0.0], [-8.004, 5.714, 0.0], [-0.537, -2.455, 37.69]], "species": ["Si", "Si", "Si", "Si", "Si", "Si", "Y", "Y", "Y", "Y", "Y", "P", "P", "P", "Y", "P", "In", "P", "Y", "Ga", "Ga", "In", "P", "P", "P", "In", "In", "Ga", "P", "Ga", "P", "Ga", "P", "P", "In", "P", "In", "P", "In", "Ga", "P", "Ga", "P", "Ga", "P", "P", "In", "P", "In", "P", "In", "Ga", "P", "Ga", "P", "Ga", "P", "P", "In", "P", "In", "P", "In", "Ga", "P", "Ga", "P", "Ga", "P", "P", "P", "P", "In", "In", "In", "Ga", "Ga", "P", "P", "Ga", "P", "P", "P", "Y", "Y", "Y", "Y", "Y", "Y", "Si", "Si", "Si", "Si", "Si", "Si", "Y", "Y", "Y", "Y", "Y", "Y", "Si", "Si", "Si", "Si", "Si", "Si", "Y", "Y", "Y", "Y", "Y", "Y"], "cartesian_positions_angstrom": [[-3.651, 2.764, -15.728], [1.64, 4.736, -15.69], [-5.048, 6.639, -15.636], [-0.319, 6.113, -15.04], [-5.751, 4.29, -15.019], [0.956, 2.361, -14.944], [-2.879, 5.036, -14.047], [-4.431, 9.14, -13.981], [-1.711, 1.378, -13.862], [-0.945, 8.065, -12.988], [-6.289, 6.192, -12.674], [-3.587, 7.006, -12.499], [-2.521, 3.194, -11.878], [2.917, 5.234, -11.845], [-0.021, 4.462, -11.045], [-1.998, 6.502, -11.042], [-4.743, 4.236, -10.58], [-6.697, 7.81, -10.403], [-3.989, 8.749, -10.454], [-0.576, 0.722, -9.783], [-3.605, 6.305, -9.099], [-1.768, 2.59, -8.212], [-0.064, 4.559, -8.119], [-4.031, 10.296, -8.086], [-3.791, 4.221, -7.902], [1.882, 2.971, -7.962], [-2.015, 8.538, -8.041], [-4.002, 5.714, -6.003], [-2.001, 7.021, -6.003], [4.002, 5.714, -6.003], [-6.003, 7.021, -6.003], [0.0, 5.714, -6.003], [2.001, 7.021, -6.003], [-4.002, 4.406, -4.002], [-2.001, 8.57, -4.002], [-4.002, 10.119, -4.002], [2.001, 2.857, -4.002], [0.0, 4.406, -4.002], [-2.001, 2.857, -4.002], [-4.002, 5.714, -2.001], [-2.001, 7.021, -2.001], [4.002, 5.714, -2.001], [-6.003, 7.021, -2.001], [0.0, 5.714, -2.001], [2.001, 7.021, -2.001], [-4.002, 4.406, 0.0], [-2.001, 8.57, 0.0], [-4.002, 10.119, 0.0], [2.001, 2.857, 0.0], [0.0, 4.406, 0.0], [-2.001, 2.857, 0.0], [-4.002, 5.714, 2.001], [-2.001, 7.021, 2.001], [4.002, 5.714, 2.001], [-6.003, 7.021, 2.001], [0.0, 5.714, 2.001], [2.001, 7.021, 2.001], [-4.002, 4.406, 4.002], [-2.001, 8.57, 4.002], [-4.002, 10.119, 4.002], [2.001, 2.857, 4.002], [0.0, 4.406, 4.002], [-2.001, 2.857, 4.002], [-4.002, 5.714, 6.003], [-2.001, 7.021, 6.003], [4.002, 5.714, 6.003], [-6.003, 7.021, 6.003], [0.0, 5.714, 6.003], [2.001, 7.021, 6.003], [-3.882, 10.046, 7.821], [0.002, 4.369, 7.896], [-4.023, 4.409, 8.089], [-5.937, 8.588, 8.051], [-2.019, 2.835, 8.048], [-1.898, 8.408, 8.176], [-7.754, 5.84, 9.598], [0.149, 5.653, 9.843], [2.196, 6.89, 10.039], [-5.949, 7.232, 10.221], [-4.894, 4.918, 10.345], [-1.208, 7.426, 10.622], [-3.19, 9.77, 10.988], [-0.095, 4.002, 11.462], [-2.661, 3.087, 11.925], [-3.789, 7.13, 11.935], [2.502, 4.912, 12.064], [0.82, 2.062, 13.075], [-1.787, 9.818, 13.24], [-0.605, 6.023, 13.207], [2.18, 6.941, 14.168], [-3.111, 5.076, 14.217], [-4.52, 8.826, 14.232], [-5.19, 6.47, 14.791], [0.143, 8.385, 14.803], [1.431, 4.527, 14.864], [-1.155, 3.596, 15.923], [-2.484, 7.441, 15.933], [-3.841, 11.209, 15.899], [-5.74, 8.398, 17.029], [0.933, 6.506, 17.015], [-4.398, 4.604, 17.013], [-0.342, 1.734, 18.098], [-1.674, 5.55, 18.122], [-3.025, 9.364, 18.133], [2.922, 5.058, 18.714], [-2.432, 3.166, 18.725], [-3.768, 6.982, 18.742], [0.306, 4.1, 19.786], [-1.035, 7.943, 19.826], [-6.37, 6.026, 19.851], [-4.293, 8.958, 20.959], [2.408, 6.993, 20.873], [-2.934, 5.113, 20.936]]}}], "notes_on_the_results": {"notes": ["in cells 1 and 3 the two interfaces together are rich in the semiconductor's anions, as the search could choose among a face's endings and add atoms; a real contact with fewer to draw on could have another barrier", "in 2 of its 3 cells the two crystals have mixed, so the interface isn't abrupt: the barrier there is that of the mixed layer found, and not of the contact's own crystal and face, and the interface energy includes the heat of that reaction, as far as this thin cell and short search let it go", "the search could add or remove atoms at the chemical potentials given, as if from a reservoir, and the interface energy includes what that gained; had the two crystals been their only source, with pure elements left over or the alloy's proportions shifted, the same cells would give 0.52 J/m², or less if those elements reacted in turn"]}, "run_times": ["structure search with the learned potential PET-MAD, 6 runs (79 to 162 atoms): 361 to 1,086 s each on 16 vCPUs (AMD EPYC).", "r²SCAN relaxation in our DFT code, 3 runs (79 to 160 atoms): 75 to 208 s each on 16 vCPUs (AMD EPYC, Intel Xeon).", "r²SCAN single point in our DFT code (160 atoms): 716 s on 16 vCPUs (Intel Xeon).", "r²SCAN single point in our DFT code, 2 runs (79 to 113 atoms): 120 to 175 s each on 16 vCPUs (Intel Xeon)."]}